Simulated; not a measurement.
{"formula": "Rb3Sc2UTe6", "space_group": "C2/m", "property": "electric field gradients and quadrupole couplings", "method": {"name": "r²SCAN+rVV10", "program": "dft", "known_error": "In our tests on 74 crystals, none a known magnet or with a U, 83 quadrupole couplings lay typically 10% from the measured ones, but small ones can be far off, and in four salts with nearly degenerate d orbitals Fe's Mössbauer splittings were mostly 1.6 to 3 times too large."}, "notes": ["The gradients are for atoms at rest. Vzz is the tensor's principal value of largest size. A coupling is the size of eQVzz/h, for the isotope's tabulated quadrupole moment Q (Stone, IAEA, INDC(NDS)-0833, 2021). A site's number counts its element's sites in the structure's order.", "Spin–orbit coupling is left out, which can move the gradients at and beside U and Te. In our tests it moved some heavy elements' by next to nothing, and Bi's in Bi₂Se₃ by over half.", "The gradients are those of the magnetic state, whose order, uneven filling of the orbitals or slight distortion can give a site a gradient or an asymmetry that the structure's symmetry forbids. Where it makes a site's atoms differ, the largest is given. An NQR line leaves out the hyperfine field of that order, which would split it.", "The remaining notes are on the crystal's structure and ground state.", "A partly filled 5f shell has several states in r²SCAN, and a calculation can end in one that is up to 0.1 eV per atom above the lowest, with another gap and another ranking of the magnetic orders.", "The ground state's moments on uranium are the spins alone, without the orbital moments that spin–orbit coupling brings. The real moments on uranium, and their order, may be quite different, or they may vanish.", "The ground state's two gaps alone don't show whether spin–orbit coupling has inverted the bands.", "With spin–orbit coupling a gap in r²SCAN+rVV10 is usually too narrow, unless the bands are inverted, so it needn't be nearer the real one than the gap without.", "r²SCAN+rVV10 can choose the wrong magnetic order, or give one to a crystal that really has none."], "caution": "The crystal's structure or ground state is in some doubt; see the notes after the results.", "structure": {"cell": {"a": 7.642, "b": 13.233, "c": 8.793, "beta": 106.9}, "sites": [["Rb", "2a", 0, 0, 0], ["Rb", "4g", 0, 0.3392, 0], ["Sc", "4h", 0, 0.1674, 0.5], ["U", "2d", 0, 0.5, 0.5], ["Te", "4i", 0.2135, 0, 0.6948], ["Te", "8j", 0.2416, 0.3243, 0.6973]], "relaxed_in": "r²SCAN+rVV10", "starting_structure": "a calculated one from the Alexandria database"}, "values": {"sites": {"Rb1": {"Vzz_1e21_V_per_m2": -4.38, "asymmetry": 0.01, "isotope": "87Rb", "quadrupole_coupling_size_MHz": 14.1, "highest_NQR_line_MHz": 7.07}, "Rb2": {"Vzz_1e21_V_per_m2": -4.13, "asymmetry": 0.07, "isotope": "87Rb", "quadrupole_coupling_size_MHz": 13.3, "highest_NQR_line_MHz": 6.67}, "Sc": {"Vzz_1e21_V_per_m2": -0.16, "asymmetry": 0.69, "Vzz_axis": "at 51° to its shortest bond (to Te)", "isotope": "45Sc", "quadrupole_coupling_size_MHz": 0.852, "highest_NQR_line_MHz": 0.173}, "U": {"Vzz_1e21_V_per_m2": null}, "Te1": {"Vzz_1e21_V_per_m2": -7.16, "asymmetry": 0.37}, "Te2": {"Vzz_1e21_V_per_m2": -7.09, "asymmetry": 0.3}}}, "ground_state": {"method": "r²SCAN+rVV10", "program": "dft", "energy_above_hull_meV_per_atom": 10, "magnetic_order": "ferromagnetic", "kind_of_order_is_decided_in_this_method": false}, "notes_on_the_results": {"notes": ["In 10²¹ V/m², Vzz comes out as +3.8 (asymmetry 0.26) at U. That isn't given as a value, since the f shell may be partly filled, and this calculation can't be relied on for which of its orbitals are filled.", "The remaining notes are on the crystal's structure and ground state.", "The magnetic order is undecided, since the lowest states are too close to rank with confidence. The spins lie 7.6 Å or more apart and hardly couple, so they would be paramagnetic at all but the lowest temperatures.", "The gap depends on the order: in r²SCAN+rVV10 and on the same k-points, another state, with opposed spins and no net moment, has a gap that is 0.09 eV wider.", "In r²SCAN+rVV10, a gap as narrow as this crystal's is often half the real one, or less."]}, "run_times": {"this_property": ["r²SCAN+rVV10 single point with electric field gradients (12 atoms, 128 k-points, spin-polarised): 1.9 min on 16 vCPUs (Intel Xeon)."]}}